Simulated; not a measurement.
{"formula": "Ba2SrIn2O6", "space_group": "I4/mmm", "property": "Bader charges", "method": {"name": "r²SCAN, with Bader's analysis of the density", "program": "our DFT code", "known_error": "In our tests on over 100 crystals, our DFT code's and VASP's mean charges of an element differed by 0.01 e in the median, and by about 0.3 e at most, in perchlorates, where our DFT code's match a calculation with all the electrons."}, "notes": ["A Bader charge is not an oxidation state: in a salt it's usually smaller, and in an alloy it also counts how the atoms share the space.", "Our own script averages the atoms' charges, and gives any maximum of the density on a bond between two like atoms of a non-metal or metalloid to those atoms.", "The remaining notes are on the crystal's structure and ground state.", "The gap of an oxide of Zn, Cd, In or tetravalent Sn in r²SCAN is often half the real one."], "values": {"mean_charges_e": {"Ba": 1.54, "Sr": 1.61, "In": 1.83, "O": -1.39}, "mean_basin_volumes_Å3": {"Ba": 24.2, "Sr": 16.2, "In": 13.0, "O": 15.3}}, "structure": {"cell": {"a": 4.164, "c": 21.046}, "sites": [["Ba", "4e", 0, 0, 0.1814], ["Sr", "2a", 0, 0, 0], ["In", "4e", 0, 0, 0.4033], ["O", "4e", 0, 0, 0.3038], ["O", "8g", 0, 0.5, 0.0775]], "relaxed_in": "r²SCAN", "starting_structure": "a calculated one, made by putting other elements into a structure from the Materials Project or the Crystallography Open Database and relaxing it with the learned potential PET-OMat"}, "ground_state": {"method": "r²SCAN", "program": "our DFT code", "energy_above_hull_meV_per_atom": 0, "magnetic_order": "none"}, "run_times": {"this_property": ["Our DFT code, r²SCAN single point with Bader charges (11 atoms, 243 k-points): 13 s on 4 vCPUs (AMD EPYC)."]}}